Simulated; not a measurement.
{"formula": "La2O2S", "space_group": "P-3m1", "property": "relaxed structure and ground state", "method": {"name": "PBE0", "program": "dft", "in_general": "The crystal is relaxed with density functional theory in a plane-wave PAW code, using PBE0, a hybrid functional with a quarter of exact exchange, with spin. DFT starts from a learned potential's guess (PET-MAD or PET-OMat) where that lies near the starting structure, and from the starting structure too where the guess goes far. A few collinear magnetic orders are tried wherever a moment survives, and the relaxation keeps the starting symmetry unless such an order lowers it. All this is at 0 K, for perfectly ordered crystals, without zero-point energy, spin–orbit coupling, a Hubbard U or long-range dispersion forces. Here r²SCAN relaxes each crystal first and searches its magnetic orders. PBE0 then relaxes it again on a coarser k-mesh, and its energy is corrected to the usual mesh by the change that r²SCAN shows between the two. In HSE06, where we tested it, that leaves an error of about 2 meV per atom in an insulator, and up to 20 in a metal. Where both functionals give a crystal no moments and a gap of over 0.15 eV, and r²SCAN shows that the coarser mesh displaces its structure, that is corrected in the same way."}, "values": {"volume_Å3_per_atom": 19.69, "density_g_per_cm3": 5.77, "formation_energy_eV_per_atom": -3.366, "band_gap_eV": 4.81, "least_direct_gap_eV": 5.12, "magnetic_order": "none"}, "structure": {"cell": {"a": 4.046, "c": 6.945}, "sites": [["La", "2d", "1/3", "2/3", 0.2809], ["O", "2d", "1/3", "2/3", 0.6278], ["S", "1a", 0, 0, 0]], "relaxed_in": "PBE0", "starting_structure": "a measured one from the Crystallography Open Database", "before_relaxation": {"space_group": "P-3m1", "cell": {"a": 4.049, "c": 6.939}, "sites": [["La", "2d", "1/3", "2/3", 0.2793], ["O", "2d", "1/3", "2/3", 0.6287], ["S", "1a", 0, 0, 0]]}}, "measured": ["Measured at an unlisted temperature: a = 4.049 Å and c = 6.939 Å (Morosin, Acta Crystallographica B 29, 2647, 1973; COD 2106402). The relaxed volume is 0.1% smaller. In the measured cell, the relaxed fractional coordinates put every atom within 0.02 Å of its measured place."], "notes_on_the_results": {"notes": ["Relaxed La₂O₂S: space group P-3m1, 5 atoms in the primitive cell, 19.69 Å³ per atom, 5.77 g/cm³", "Neighbours: La has 4 O (1 at 2.41 and 3 at 2.42 Å) and 3 S at 3.04 Å. O has 4 La (1 at 2.41 and 3 at 2.42 Å). S has 6 La at 3.04 Å. The shortest La–La distance is 3.84 Å.", "Formation energy: −3.366 eV per atom, from double hcp La (space group P6_3/mmc), O₂ molecules and orthorhombic S₈ (space group Fddd).", "Magnetism: no moments.", "r²SCAN had relaxed the crystal to 19.87 Å³ per atom.", "Band gap (PBE0): 4.81 eV, indirect, from A to K. The least direct gap is 5.12 eV, at Γ. On this structure r²SCAN's gap is 3.36 eV, and its least direct gap is 3.56 eV."]}, "run_times": {"this_calculation": ["r²SCAN single point, 4 runs (5 atoms): from 4 s (144 k-points, spin-polarised) to 6 s (450 k-points) on 4 vCPUs, summing to 18 s.", "r²SCAN relaxation (5 atoms, 144 k-points, 6 steps): 5 s on 4 vCPUs (AMD EPYC).", "PBE0 relaxation (5 atoms, 36 k-points, 5 steps): 8 s on 16 vCPUs (AMD EPYC).", "r²SCAN single point with band energies, 2 runs (5 atoms, 144 k-points): 5 s (bands at 83 k-points) and 5 s (bands at 12 k-points) on 4 vCPUs.", "PBE0 single point with band energies (5 atoms, 75 k-points, bands at 3 k-points): 6 s on 16 vCPUs (AMD EPYC).", "Together these used 5.9 vCPU-minutes."]}}